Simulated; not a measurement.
{"formula": "GdCoOsSi2", "space_group": "I-4m2", "property": "plasma frequency and Fermi velocity", "method": {"name": "r²SCAN", "program": "The DFT code and BoltzTraP2 26.3.1", "known_error": "In our tests on 28 metals, its plasma frequencies missed the measured ones by 13% in the median and were mostly too high, most of all in the magnets Fe and FeSn, at 1.7 and 2.6 times the measured."}, "notes": ["BoltzTraP2 interpolated the bands from 2921 irreducible k-points. The sums over the Fermi surface are at 300 K, without spin–orbit coupling. The plasma frequency is Drude's, unscreened. All electrons are taken to have one mean free path λ, which isn't calculated. Correlations that make electrons heavier are left out.", "These are the figures of the magnetic order that is given, and can change much with that order.", "The remaining notes are on the crystal's structure and ground state.", "r²SCAN can choose the wrong magnetic order in a metal."], "caution": "The crystal's structure or ground state is in some doubt; see the notes after the results.", "structure": {"cell": {"a": 4.025, "c": 9.791}, "sites": [["Gd", "2a", 0, 0, 0], ["Co", "2c", 0, 0.5, 0.25], ["Os", "2d", 0, 0.5, 0.75], ["Si", "4e", 0, 0, 0.3706]], "relaxed_in": "r²SCAN", "starting_structure": "a calculated one from the Open Quantum Materials Database"}, "values": {"plasma_frequency_eV": 4.03, "rms_fermi_velocity_1e5_m_per_s": 5.19, "resistivity_times_mean_free_path_1e-16_ohm_m2": 16.4, "lowest_plasma_frequency_eV": 3.45, "highest_plasma_frequency_eV": 5.0, "resistivity_times_mean_free_path_along_best_axis_1e-16_ohm_m2": 11.0, "resistivity_times_mean_free_path_along_worst_axis_1e-16_ohm_m2": 21.9}, "ground_state": {"method": "r²SCAN", "program": "dft", "energy_above_hull_meV_per_atom": 0, "magnetic_order": "antiferromagnetic", "kind_of_order_is_decided_in_this_method": false}, "notes_on_the_results": {"notes": ["The plasma frequency is 3.45 eV in the ab plane and 5.00 along c, with a root mean square of 4.03. On their own k-mesh, these sums have 0.37 states per eV and atom at the Fermi level.", "The resistivity times λ is 21.9 × 10⁻¹⁶ Ω m² in the ab plane and 11.0 along c, with a harmonic mean of 16.4.", "The remaining notes are on the crystal's structure and ground state.", "The magnetic order is undecided, since the lowest states are too close to rank with confidence."]}, "run_times": {"this_property": ["r²SCAN single point with band energies, 12 runs (10 atoms, 576 k-points, spin-polarised): from 20 s (bands at 134 k-points) to 45 s (bands at 320 k-points) on 16 vCPUs (AMD EPYC), summing to 7.0 min.", "BoltzTraP2, band interpolation and Boltzmann transport, 4 runs (10 atoms, 12 bands): from 7 s (134 irreducible k-points) to 42 s (2,921 irreducible k-points) on 4 vCPUs (Intel Xeon), summing to 68 s.", "Together these used 1.9 vCPU-hours."]}}